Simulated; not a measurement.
{"formula": "Ti3TeCl7", "space_group": "P3m1", "property": "electric field gradients and quadrupole couplings", "method": {"name": "r²SCAN+U+rVV10 (U = 1.4 eV on Ti)", "program": "dft", "known_error": "In our tests on 74 crystals, none a known magnet or with a U, 83 quadrupole couplings lay typically 10% from the measured ones, but small ones can be far off, and in four salts with nearly degenerate d orbitals Fe's Mössbauer splittings were mostly 1.6 to 3 times too large."}, "notes": ["The gradients are for atoms at rest. Vzz is the tensor's principal value of largest size. A coupling is the size of eQVzz/h, for the isotope's tabulated quadrupole moment Q (Stone, IAEA, INDC(NDS)-0833, 2021). A site's number counts its element's sites in the structure's order.", "Spin–orbit coupling is left out, which can move the gradients at and beside Te. In our tests it moved some heavy elements' by next to nothing, and Bi's in Bi₂Se₃ by over half.", "The gradients are those of the magnetic state, whose order, uneven filling of the orbitals or slight distortion can give a site a gradient or an asymmetry that the structure's symmetry forbids. Where it makes a site's atoms differ, the largest is given. An NQR line leaves out the hyperfine field of that order, which would split it.", "The remaining notes are on the crystal's structure and ground state.", "In our tests on five chlorides and bromides, the gap in r²SCAN with a U was up to 1.5 eV too narrow.", "r²SCAN+U+rVV10 can choose the wrong magnetic order, or give one to a crystal that really has none.", "A U can give moments to a compound with one d electron that really has none, as it does the metal SrVO₃, and VO₂, whose ions really pair."], "caution": "The crystal's structure or ground state is in some doubt; see the notes after the results.", "values": {"sites": {"Ti": {"Vzz_1e21_V_per_m2": 7.23, "asymmetry": 0.13, "isotope": "49Ti", "quadrupole_coupling_size_MHz": 43.2, "highest_NQR_line_MHz": 9.24}, "Te": {"Vzz_1e21_V_per_m2": -8.31, "asymmetry": 0.0}, "Cl1": {"Vzz_1e21_V_per_m2": -2.84, "asymmetry": 0.0, "Vzz_axis": "along c", "isotope": "35Cl", "quadrupole_coupling_size_MHz": 5.6, "highest_NQR_line_MHz": 2.8}, "Cl2": {"Vzz_1e21_V_per_m2": -7.78, "asymmetry": 0.6, "Vzz_axis": "at 87° to its shortest bond (to Ti)", "isotope": "35Cl", "quadrupole_coupling_size_MHz": 15.4, "highest_NQR_line_MHz": 8.14}, "Cl3": {"Vzz_1e21_V_per_m2": -7.63, "asymmetry": 0.37, "Vzz_axis": "at 87° to its shortest bond (to Ti)", "isotope": "35Cl", "quadrupole_coupling_size_MHz": 15.1, "highest_NQR_line_MHz": 7.71}}}, "structure": {"cell": {"a": 7.227, "c": 6.249}, "sites": [["Ti", "3d", 0.1627, 0.8373, 0], ["Te", "1a", 0, 0, 0.2925], ["Cl", "1b", "1/3", "2/3", 0.7626], ["Cl", "3d", 0.4923, 0.5077, 0.2063], ["Cl", "3d", 0.8382, 0.1618, 0.7839]], "relaxed_in": "r²SCAN+U+rVV10 (U = 1.4 eV on Ti)", "starting_structure": "a calculated one, made by putting other elements into a structure from the Materials Project or the Crystallography Open Database and relaxing it with the learned potential PET-OMat"}, "ground_state": {"method": "r²SCAN+U+rVV10", "program": "dft", "energy_above_hull_meV_per_atom": 30, "magnetic_order": "ferromagnetic"}, "notes_on_the_results": {"notes": ["By Löwdin's projections, Cl1's p orbital along the axis of Vzz holds 1.86 electrons, and the two across it 1.81 each on average; Cl2's p orbital along the axis of Vzz holds 1.89 electrons, and the two across it 1.78 each on average; Cl3's p orbital along the axis of Vzz holds 1.89 electrons, and the two across it 1.78 each on average. These counts move charge from anions to cations, so they compare only between sites with like neighbours, and to about 0.03 electron. In our tests an imbalance of under 0.2 electron followed the gradient poorly.", "The remaining notes are on the crystal's structure and ground state.", "The crystal's relaxation moved far from the starting structure.", "One compound that might be among its lowest competing phases, Ti₅Te₆ (structure by analogy, space group P-3m1, with 33 atoms in its primitive cell), went uncalculated, so the energy above the hull may be too low.", "The electrons with a U may settle in several states, and this is the lowest that a search found in this cell."]}, "run_times": {"this_property": ["r²SCAN+U+rVV10 single point with electric field gradients (11 atoms, 150 k-points, spin-polarised): 16 s on 16 vCPUs (AMD EPYC).", "r²SCAN+U+rVV10 single point (11 atoms, 150 k-points, spin-polarised): 23 s on 16 vCPUs (AMD EPYC).", "Together these used 10 vCPU-minutes."]}}